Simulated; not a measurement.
{"formula": "WRu3", "space_group": "P-6m2", "property": "dilute substitutional solute", "of": {"solute": "Mn"}, "method": {"name": "r²SCAN supercell, relaxed in a fixed cell and corrected for its strain", "program": "dft", "known_error": "In pure non-magnetic metals, plain r²SCAN missed 22 measured heats of solution by 0.13 eV on average and up to 0.5, 32 changes of volume by 0.6 Å³ and up to 3.8, with transition metals' the worst, and 18 bindings with a vacancy by 0.07 eV and up to 0.2, and all three heats at saturation were 0.3 to 0.7 eV too high; no compound was checked."}, "notes": ["One atom of Mn took the place of one of W or Ru in a supercell of 48 atoms that repeats every 9.5 Å, and the atoms were relaxed in the fixed cell. Each of three unlike sites was calculated.", "No site between the atoms was calculated. Each relaxation kept its starting symmetry, so a lower form with less would have been missed. Zero-point motion and the entropy of vibrations are left out.", "An element's sites are numbered in the order in which the structure lists them.", "The values leave out spin–orbit coupling."], "caution": "The crystal's structure or ground state is in some doubt; see the notes after the results.", "structure": {"cell": {"a": 2.737, "c": 8.707}, "sites": [["W", "1a", 0, 0, 0], ["Ru", "1b", 0, 0, 0.5], ["Ru", "2h", "1/3", "2/3", 0.2563]], "relaxed_in": "r²SCAN", "starting_structure": "an ordered model of a disordered alloy, made by putting other elements into a structure from the Materials Project or the Crystallography Open Database and relaxing it with the learned potential PET-OMat"}, "values": {"replaces": "W", "heat_of_solution_from_its_element_eV": -0.27, "chemical_potential_of_the_replaced_atom_for_that_heat_from_its_element_eV": 0.0, "heat_of_solution_at_saturation_eV": 0.13, "change_of_volume_Å3_per_solute_atom": -3.4, "solute_moment_μB": 2.9}, "ground_state": {"method": "r²SCAN", "program": "dft", "energy_above_hull_meV_per_atom": 131, "magnetic_order": "none"}, "notes_on_the_results": {"notes": ["Its heat of solution on W is −0.27 eV, counted from antiferromagnetic δ-Mn (space group Im-3m, lower in r²SCAN than its usual form), so dissolving it gives off heat. That is for the growth of the host that favours the solute most, with a chemical potential, counted from the element at 0 K, of 0.00 eV for W, in equilibrium with solid W₃Ru₁₃ from our own calculations. It would be −0.11 eV on Ru1 and 0.07 eV on Ru2, in the growth that favours each. At saturation the heat on W is 0.13 eV, with chemical potentials, counted from the elements at 0 K, of −0.40 eV for Mn and 0.00 eV for W, in equilibrium with solid W₃Ru₁₃ from our own calculations and solid WMnRu₂ from our own calculations. That heat depends on how stable solid W₃Ru₁₃ and solid WMnRu₂ really are, for which only a predicted structure was used. The higher that is, the less dissolves. The host lies 128 meV per atom above its competing phases, which set the chemical potentials. Its own atoms' are on average that much higher, and one element's may be several times that, which would shift the heats.", "Relaxing moves the nearest atoms: 6 Ru by 0.01 Å inwards on average; 6 W by 0.03 Å inwards on average. By the cell's stress and the host's bulk modulus, each atom of Mn would shrink the crystal by 3.4 Å³, or 24% of a mean atom's volume. For the fixed cell's strain, 0.01 eV has been taken off its energy there. The Mn has a moment of 2.94 μB. A real solute's may fluctuate or be screened, which this calculation can't show, and its size and heat depend on it. The cell has a net moment of 1.72 μB, along the solute's.", "The remaining notes are on the crystal's structure and ground state.", "The crystal lies 131 meV per atom above another structure of this formula, one from the Materials Project in space group P6_3/mmc."]}, "run_times": {"this_property": ["Choice of a supercell: 4 s on 16 vCPUs (AMD EPYC).", "r²SCAN single point, 3 runs (4 atoms, 2,592 k-points): 16 to 19 s each on 4 vCPUs (AMD EPYC), summing to 53 s.", "r²SCAN single point, 6 runs (48 atoms, spin-polarised): from 31 s (25 k-points) to 4.7 min (6×6×6 k-mesh) on 16 vCPUs (AMD EPYC), summing to 14 min.", "r²SCAN relaxation in a fixed cell, 9 runs (48 atoms, 25 k-points): from 27 s (4 steps) to 78 s (spin-polarised, 6 steps) on 16 vCPUs (AMD EPYC), summing to 7.0 min.", "Together these used 5.7 vCPU-hours.", "Its runs, timed or not, include those on the perfect crystal, but not any shared ones behind its elements' energies and its competing phases."]}}